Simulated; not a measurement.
{"formula": "TlPb2PuCl8", "space_group": "P2/m", "property": "magnetic ordering temperature, exchange couplings and magnons", "method": {"name": "r²SCAN+U (U = 1 eV on Pu) fit to collinear orders' energies, with a classical Monte Carlo", "program": "The DFT code and UppASD 6.0.2", "known_error": "Our tests had too few crystals with such spins to give its error."}, "notes": ["These values belong to the calculated collinear order, which may well not be the real one, and another order would have others.", "The couplings are from the energies of collinear orders, with the relaxed crystal held. 14 runs were made, in cells of up to 24 atoms. The k-meshes have 12 to 16 points.", "The Curie–Weiss temperature is much rougher than an ordering temperature, and can have the wrong sign where couplings compete.", "With the same couplings, quantum spins S would have mean-field and Curie–Weiss temperatures (S + 1)/S times as large as these classical ones.", "With a U the couplings and magnons may still be too strong. Classical spins order too low, which can hide that in the temperature.", "The remaining notes are on the crystal's structure and ground state.", "Without spin–orbit coupling, the gap in r²SCAN+U of a compound of Pb, Bi or Po can be far wider than the real one, as it is in PbTe and Bi₂Te₃.", "With spin–orbit coupling a gap in r²SCAN+U is usually too narrow, so it needn't be nearer the real one than the gap without.", "r²SCAN+U can choose the wrong magnetic order, or give one to a crystal that really has none."], "caution": "Some of these results are doubtful; see the notes after them.", "values": {"curie_temperature_K": null}, "structure": {"cell": {"a": 6.641, "b": 8.926, "c": 6.745, "beta": 90.76}, "sites": [["Tl", "1a", 0, 0, 0], ["Pb", "2l", 0.5, 0.2471, 0.5], ["Pu", "1b", 0, 0.5, 0], ["Cl", "2m", 0.2686, 0, 0.6236], ["Cl", "2n", 0.2437, 0.5, 0.6676], ["Cl", "4o", 0.2462, 0.282, 0.1487]], "relaxed_in": "r²SCAN+U (U = 1 eV on Pu)", "starting_structure": "a calculated one from the Alexandria database"}, "ground_state": {"method": "r²SCAN+U", "program": "dft", "energy_above_hull_meV_per_atom": 58, "magnetic_order": "ferromagnetic", "kind_of_order_is_decided_in_this_method": false}, "notes_on_the_results": {"notes": ["Because of the f moments of Pu, none of the figures below is given as a value.", "They are fitted to E = −Σ J e·e over pairs of unit vectors, so a positive J favours parallel spins. There are 4 couplings, out to 9.4 Å, which take in those of longer bonds. The fit misses the energies by 0.00 meV per spin, where those energies span 0.14 meV per spin. The spins are Pu 5.0 μB, by the orders' net moments. Spin–orbit coupling is left out, and the functional describes the f moments of Pu badly, so what follows may be far from the truth.", "The chief couplings in meV, each with the first atom's number of such neighbours: Pu–Pu +0.01 (2 at 6.64 Å), +0.01 (2 at 6.74 Å), 0.00 (2 at 8.93 Å), +0.05 (2 at 9.40 Å).", "All of one atom's couplings add up to: Pu +0.15 meV.", "Cooled in UppASD, the model ends in another collinear order, 0.01 meV per spin below this order. That gain is 6.7% of the cooled state's energy. In that state the Pu–Pu pairs at 8.93 Å that are parallel in this order have a mean cosine of −1.00.", "In a classical Monte Carlo (UppASD) the cooled state orders at 0.35 K, against 0.62 K in mean field. That state isn't the collinear order that was calculated. The order's stiffness depends on distant couplings, which stand in for all longer ones, so the Monte Carlo's figure is rough. The Curie–Weiss temperature is +0.58 K for these classical spins.", "The remaining notes are on the crystal's structure and ground state.", "The ground state's moments on plutonium are the spins alone, without the orbital moments that spin–orbit coupling brings. The real moments on plutonium, and their order, may be quite different, or they may vanish.", "The magnetic order is undecided, since the lowest states are too close to rank with confidence."]}, "run_times": {"this_property": ["r²SCAN+U single point, 10 runs (24 atoms, 12 k-points, spin-polarised): 92 s to 4.0 min each on 4 vCPUs (Intel Xeon), summing to 29 min.", "r²SCAN+U single point, 4 runs (24 atoms, 16 k-points, spin-polarised): 27 to 92 s each on 16 vCPUs (Intel Xeon), summing to 3.5 min.", "UppASD, classical Heisenberg Monte Carlo temperature scan with the model's ground state (1 spin and 4 couplings per cell, supercells of some thousands of spins): 33 s on 16 vCPUs (AMD EPYC).", "Together these used 3.0 vCPU-hours."]}}